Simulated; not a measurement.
{"formula": "PdSe6Cl2", "space_group": "P2_1/c", "property": "orbital make-up of the electronic states", "method": {"name": "r²SCAN+rVV10, with Löwdin's projections of the states", "program": "our DFT code", "known_error": "In our tests on 61 crystals, our DFT code and VASP agreed within 0.05 eV on a centre and 1 point on a share nine times in ten, but another choice of orbitals often changes a share by 10 to 60% of itself, and typically moves a centre by 0.1 eV, or by 0.3 for an early metal's d and 0.7 for a metal's p."}, "notes": ["Our DFT code projects the states on free atoms' orbitals, made orthogonal by Löwdin's method, and our own script averages over energy, so counts and shares are approximate.", "A shell's centre is the mean energy of the middle 80% of its filled states, over all its element's atoms, and its marks are the means around their 10% and 90% points. Its count includes its share of the bonds, so a formally empty shell has one too.", "Energies are from the valence-band top, and states are counted down to −12 eV, or −17 for Se 4p and Cl 3p. A shell may have gaps between its marks, so its centre is a mean and needn't be a level. Weight in a distant band can pull a mark far out, and the centre too.", "The shares of the highest filled and the lowest empty state are means over any states that are degenerate with them. Those within 0.3 eV can differ, since a flatter band nearby can outweigh that state.", "The rest of the states lies in shells that aren't named, such as most elements' outer s, or in no orbital, as between the atoms. Most metals' empty p shells aren't projected on, so their neighbours' counts and shares take in part of that weight.", "These states are calculated without spin–orbit coupling, which would split Se 4p.", "The remaining notes are on the crystal's structure and ground state.", "In our tests on compounds of Rh, Ir, Pd, Pt or Au with oxygen or a halogen, the gap in r²SCAN+rVV10 was typically 30 to 50% narrower than HSE06's, which may itself be too wide."], "values": {"filled_shells": {"Pd 4d": {"electrons_per_atom": 8.9, "centre_eV": -2.35, "lower_mark_eV": -5.0, "upper_mark_eV": -0.8}, "Se 4p": {"electrons_per_atom": 4.0, "centre_eV": -3.23, "lower_mark_eV": null, "upper_mark_eV": -0.6}, "Cl 3p": {"electrons_per_atom": 5.5, "centre_eV": -2.77, "lower_mark_eV": -4.9, "upper_mark_eV": -0.9}}, "shares_within_0.3_eV_of_the_valence_band_top_percent": {"Se 4p": 87, "Pd 4d": 4, "Cl 3p": 4, "the rest": 5}, "shares_within_0.3_eV_of_the_conduction_band_bottom_percent": {"Se 4p": 45, "Pd 4d": 30, "Cl 3p": 17, "the rest": 8}, "shares_of_the_highest_filled_state_percent": {"Se 4p": 90, "Pd 4d": 4, "Cl 3p": 1, "the rest": 5}, "shares_of_the_lowest_empty_state_percent": {"Se 4p": 46, "Pd 4d": 28, "Cl 3p": 15, "the rest": 10}}, "structure": {"cell": {"a": 4.291, "b": 8.493, "c": 12.96, "beta": 99.42}, "sites": [["Pd", "2a", 0, 0, 0], ["Se", "4e", 0.0243, 0.1346, 0.3581], ["Se", "4e", 0.1828, 0.7308, 0.9929], ["Se", "4e", 0.1805, 0.12, 0.6487], ["Cl", "4e", 0.3788, 0.0302, 0.1478]], "relaxed_in": "r²SCAN+rVV10", "starting_structure": "a calculated one from the Materials Project"}, "ground_state": {"method": "r²SCAN+rVV10", "program": "our DFT code", "energy_above_hull_meV_per_atom": 7, "magnetic_order": "none"}, "notes_on_the_results": {"notes": ["Part of Se 4p lies far down, among the s bands, which pull its lower mark down to −7.4 eV, so that isn't given as a value."]}, "run_times": {"this_property": ["Our DFT code, r²SCAN+rVV10 single point with density of states (18 atoms, 54 k-points, 455-point k-mesh for the density of states): 77 s on 16 vCPUs (Intel Xeon)."]}}